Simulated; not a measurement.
{"fragment": "Ru(acac)2(CO)2", "formula": "RuC12H14O6", "covered_by": "O*, 8 in the cell, or 5.0 a nm²", "abbreviations": {"acac": "acetylacetonate, C5H7O2"}, "face": "Ru(0001)", "about": "Part of a network of reactions for the thermal atomic layer deposition of Ru on itself. The slab was cut from the crystal at rev-vdW-DF2's lattice (a = 2.711, c = 4.276 Å), and is 6.4 Å thick, with its lowest 50% of atoms held. In rev-vdW-DF2's tests of this slab with Cl, CO and an adatom, a finer k-mesh than the energies' moved an energy of adsorption by up to 0.01 eV (0.5%), a wider cell (where the site was the same) by 0.01 eV (0.6%), and more held layers by 0.07 eV (3.3%), where the percentages are of those energies' mean size.", "method": "Plane-wave PAW DFT in our DFT code. rev-vdW-DF2 made the structures and vibrations, from starts that learned potentials proposed, and r²SCAN+rVV10, optB88-vdW and RPBE are single points on those structures. optB88-vdW is close kin to rev-vdW-DF2, so their agreement shows little. RPBE has no dispersion, so it binds large fragments too weakly, to the slab and to each other. A star marks what is adsorbed. Energies are electronic, with no zero-point energy unless they say so. PET-MAD ran with D3 dispersion. The slab is Ru100, with its lowest 50 atoms held, in a cell of 1.59 nm² by 27.5 Å, with a dipole correction. Its k-mesh is 2×2 shifted for structures and 3×3 shifted for energies, which are extrapolated from a Gaussian smearing of 0.2 eV. Each energy had a search for lower electronic states. rev-vdW-DF2's also tested for a magnet, and the other methods have spin only where it found one. In a bond or a structure the slab's atoms are marked (s) and the layer's (l), and z is from the slab's highest atom under the layer alone. Atoms count as bonded within 1.22 times the sum of their covalent radii plus 0.1 Å, and hollows of different stacking aren't told apart. Wavenumbers are with the slab held still, so by the reduced mass the stretch of a bond to one of its atoms is too low, by up to about half where that atom is much the lighter. The layer is held still too, so the stretch of a heavy atom's bond to one of its light atoms can be several times too low. The layer's copies are spectators, and whatever the equation names is added to them. Every structure has that same count, which stay whole on the slab but are arranged anew, and its energy is taken against the layer alone, as its own search arranged it, which needn't be the lowest way. What is added can squeeze the spectators into the rest of a small cell, which can cost more than on a wide face at this coverage. Only a metal atom that is added, bare or in a complex, may bond to spectators, and not if one of its ligands is their like. Any other bond to one counts as another species, and so as another step. Whether such a layer would form, or last at a process's temperature, isn't tested here.", "the_layer_alone_in_rev-vdW-DF2": {"copies_by_their_bonds": {"O to 3 Ru": 8}}, "known_errors": ["Against 9 binding energies of H, O and small molecules on Ru, Rh and Ir, derived from measurements, the mean absolute error was 0.33 eV (29% of the mean size) in rev-vdW-DF2, 0.49 (43%) in r²SCAN+rVV10, 0.33 (29%) in optB88-vdW and 0.29 (25%) in RPBE. In rev-vdW-DF2, all of them were too strong. RPBE's error is mostly that of NH₃ and two alkanes, which it binds too weakly or not at all. In rev-vdW-DF2, 7 differences between them of over 0.2 eV (0.61 on average) were 25% off, and 100% had the right sign. So rev-vdW-DF2 missed our pass mark (0.2 eV and 25%, with differences under 50% off and 85% right in sign). Trends between faces are barely tested. No measured case had a halogen, a precursor or a large ligand, or was on Mo or a compound.", "In all 26 whole reactions that were checked against tabulated enthalpies (of metal halides, carbonyls and RuO₄), all four methods put the way from the gaseous precursor to the film too far uphill, by a mean 1.6 to 1.9 eV a molecule (47% to 57% of the mean size). Their spread doesn't show this error, and how it's shared among the steps is unknown.", "That check is of clean faces. Among spectators only two values were checked, water's binding among O on Ru and CO's barrier to burning among O on Rh (with 0.44 of a layer, against the measured 0.5), and the mean absolute error was 0.18 eV (20% of the mean size) in rev-vdW-DF2, 0.33 (37%) in r²SCAN+rVV10, 0.18 (21%) in optB88-vdW and 0.27 (30%) in RPBE. These are too few for a pass.", "A lower arrangement may exist. A fragment that is no step's reactant has seldom had such a start.", "Of 161 random states and tops on covered faces, a search twice as long from another seed found one lower by over 0.1 eV for 29 (18%), by 1.12 eV at most, and only a higher one for 25. It found one for 1 of the 2 that had none.", "In 14 random cases with no spin in the narrower cells, VASP's r²SCAN+rVV10 gave the saddles' heights over their two ends within 0.008 eV of this program's on average (1.0% of their mean size), and 0.04 eV at worst."], "search": "The learned potential PET-MAD relaxed 56 starts, and then 48 changes to the lowest. The starts brought the free molecule down onto the layer or into a hole in it, or took its poses from the clean face, so a lower form may lie behind a barrier. Another learned potential relaxed the lowest again. DFT relaxed 5 of the proposed structures.", "reaction": "Ru(acac)2(CO)2(g) → Ru(acac)2(CO)2*", "its_energy_eV": {"covered": {"rev-vdW-DF2": -2.56, "r²SCAN+rVV10": -3.31, "optB88-vdW": -2.51, "RPBE": 1.03, "range": "4.34 eV, 184% of their mean size (0.80 eV without RPBE)", "signs": "differ, but only by RPBE's"}, "clean": {"rev-vdW-DF2": -2.88, "r²SCAN+rVV10": -3.7, "optB88-vdW": -2.76, "RPBE": 0.52}}, "rise_from_the_clean_face_eV": {"rev-vdW-DF2": 0.32, "r²SCAN+rVV10": 0.39, "optB88-vdW": 0.25, "RPBE": 0.51, "range": "0.26 eV, 71% of their mean size (0.14 eV without RPBE)", "signs": "agree"}, "in_rev-vdW-DF2": {"bonded": "Ru to 1 Ru; O to 1 Ru (×3); C to 1 Ru (×2); H to 1 Ru", "bonded_on_the_clean_face": "Ru to 1 Ru; O to 1 Ru (×3); C to 1 Ru (×2); H to 1 Ru; C to 2 Ru", "bonds_to_the_slab_Å": {"Ru1–Ru(s)": [2.9], "O7–Ru(s)": [2.12], "C8–Ru(s)": [2.21], "H12–Ru(s)": [1.92], "O15–Ru(s)": [2.09], "C32–Ru(s)": [1.93], "O33–Ru(s)": [2.29]}, "own_bonds_Å": {"C2–C6": 1.5, "Ru1–O7": 2.13, "C6–O7": 1.35, "C6–C8": 1.43, "C8–C10": 1.44, "C10–C11": 1.5, "C11–H12": 1.16, "Ru1–O15": 2.15, "C10–O15": 1.35, "C16–C20": 1.5, "Ru1–O21": 2.07, "C20–O21": 1.29, "C20–C22": 1.4, "C22–C24": 1.41, "C24–C25": 1.5, "Ru1–O29": 2.04, "C24–O29": 1.28, "Ru1–C30": 1.84, "C30–O31": 1.16, "Ru1–C32": 2.09, "C32–O33": 1.22}, "bader_charge_e": -0.64, "bader_charges_e": {"Ru1": 1.24, "C2": -0.01, "C6": 0.55, "O7": -1.05, "C8": -0.1, "C10": 0.52, "C11": -0.04, "O15": -1.07, "C16": 0.02, "C20": 0.72, "O21": -1.08, "C22": -0.05, "C24": 0.75, "C25": 0.02, "O29": -1.05, "C30": 0.97, "O31": -1.1, "C32": 0.6, "O33": -1.08}, "work_function_eV": {"the_layer_alone": 5.69, "with_it": 4.36}, "wavenumbers_cm-1": "41 47 49 62 66 71 86 93 97 113 116 141 146 164 183 190 193 214 220 236 244 252 260 263 281 289 308 345 363 372 403 417 429 436 441 494 517 524 541 550 564 569 600 622 641 650 677 773 807 855 857 929 938 939 965 986 1001 1009 1010 1016 1020 1102 1184 1191 1231 1258 1276 1314 1337 1343 1347 1383 1387 1406 1409 1417 1419 1427 1435 1444 1504 1511 1540 1548 1991 2295 2902 2942 2944 2949 2978 3006 3013 3029 3041 3054 3055 3056 3115", "to_the_nearest_spectators_Å": ["H5–O(l) 2.44", "H27–O(l) 2.57", "H12–O(l) 2.63"], "structure_Å": "Ru1 0.00 0.00 2.78; C2 4.13 0.65 2.81; H3 3.90 0.65 3.89; H4 5.09 0.14 2.66; H5 4.19 1.70 2.50; C6 2.99 -0.08 2.15; O7 1.87 0.66 2.00; C8 3.01 -1.51 2.15; H9 3.91 -1.97 2.58; C10 1.87 -2.37 2.00; C11 1.97 -3.80 2.46; H12 1.71 -4.65 1.72; H13 1.18 -3.97 3.21; H14 2.97 -4.04 2.84; O15 0.61 -1.88 1.94; C16 2.13 -1.89 6.07; H17 2.36 -1.00 6.68; H18 3.04 -2.12 5.50; H19 1.90 -2.73 6.73; C20 1.00 -1.58 5.13; O21 1.26 -0.62 4.31; C22 -0.18 -2.31 5.19; H23 -0.23 -3.13 5.90; C24 -1.35 -2.05 4.44; C25 -2.54 -2.96 4.57; H26 -3.46 -2.36 4.54; H27 -2.56 -3.62 3.68; H28 -2.50 -3.57 5.47; O29 -1.52 -1.10 3.60; C30 -0.35 1.60 3.63; O31 -0.53 2.60 4.18; C32 -1.72 0.55 1.73; O33 -2.88 0.69 2.10; Ru(s) -0.76 0.64 0.06; Ru(s) 1.92 0.69 -0.11; Ru(s) 3.26 -1.64 -0.04; Ru(s) 1.92 -4.03 -0.08; Ru(s) 0.55 -1.70 -0.15; Ru(s) -3.47 0.65 -0.11; O(l) 4.70 3.70 1.20; O(l) -2.22 -3.22 1.16; O(l) -0.69 -5.60 1.25"}, "run_times": ["a search for a fragment's layers with the learned potential PET-MAD (137 atoms): 3,325 s on 16 vCPUs (AMD EPYC).", "anneals by molecular dynamics, and relaxations with a learned potential, and not DFT (108 atoms): 91 s on one shared H100.", "relaxations with a learned potential, and not DFT, 2 runs (108 to 141 atoms): 1 s each on one shared H100.", "rev-vdW-DF2 relaxation of a slab in our DFT code, 9 runs (108 to 141 atoms): 76 to 1,513 s each on 16 vCPUs (AMD EPYC, Intel Xeon).", "rev-vdW-DF2 single point on a slab in our DFT code, with a search for lower electronic states, 5 runs (108 to 141 atoms): 48 to 1,328 s each on 16 vCPUs (AMD EPYC).", "a search for a fragment's poses with the learned potential PET-MAD (133 atoms): 1,183 s on 16 vCPUs (AMD EPYC).", "a search for a fragment's poses among spectators with the learned potential PET-MAD (141 atoms): 571 s on 16 vCPUs (Intel Xeon).", "r²SCAN+rVV10 single point on a slab in our DFT code, with a search for lower electronic states, 2 runs (108 to 141 atoms): 284 to 674 s each on 16 vCPUs (AMD EPYC, Intel Xeon).", "optB88-vdW single point on a slab in our DFT code, with a search for lower electronic states, 2 runs (108 to 141 atoms): 93 to 157 s each on 16 vCPUs (AMD EPYC).", "RPBE single point on a slab in our DFT code, with a search for lower electronic states, 2 runs (108 to 141 atoms): 75 to 124 s each on 16 vCPUs (AMD EPYC).", "rev-vdW-DF2 force constants of an adsorbate by finite differences in our DFT code, 6 runs (141 atoms): 1,656 to 7,597 s each on 16 vCPUs (AMD EPYC, Intel Xeon)."]}